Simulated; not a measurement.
{"formula": "SrSnSiO5", "space_group": "C2/c", "property": "lattice thermal conductivity", "of": {"temperature_K": 600}, "method": {"name": "the phonons' Boltzmann equation with three-phonon, four-phonon and isotope scattering, and wave-like tunnelling between branches, on forces from r²SCAN", "program": "The DFT code, phono3py 4.13 and FourPhonon 1.3, with our own scripts for the force constants", "known_error": "In our test of r²SCAN near 300 K on 7 crystals with such strongly damped phonons, it was typically a factor of 1.4 from the measured value, and mostly too low."}, "notes": ["The crystal is taken as perfectly ordered, and any mixing of its elements on one kind of site, as in a solid solution, would usually lower the conductivity, and greatly if their masses differ widely.", "The conductivity is a mean over directions, for the perfect lattice as it is at 0 K, whether or not that survives to this temperature.", "The force constants were fitted to the forces in 86 randomly displaced supercells, with Born charges found by perturbation theory with r²SCAN.", "The strongest bonds set the cubic forces' share, which says little of a loosely held atom.", "The carriers' medians are weighted by the heat that each mode carries, and that of the free path needn't be the product of the other two. These medians follow whichever modes still carry the heat, so more scattering can raise them.", "Branches are counted from the lowest at each wavevector.", "The phonons' mesh has 490 wavevectors, and a listed mode's share of the heat is that of all its equivalent wavevectors together. The modes nearest Γ also stand for the longer waves that the mesh misses, so their shares, and those of the lowest frequencies, depend on the mesh. The four-phonon rates are sampled at random, so the lifetime and share of a mode that is scattered mostly that way can be far off.", "Tunnelling between branches is in the conductivity, and is left out of the shares of the heat and of the medians.", "Wavevectors q are in the reciprocal axes of the conventional cell.", "The values leave out spin–orbit coupling.", "The remaining notes are on the crystal's structure and ground state.", "The gap in r²SCAN is typically 20 to 30% too narrow, by our tests."], "caution": "Some of these results are doubtful; see the notes after them.", "structure": {"cell": {"a": 6.823, "b": 9.149, "c": 7.228, "beta": 113.55}, "sites": [["Sr", "4e", 0, 0.3383, 0.25], ["Sn", "4a", 0, 0, 0], ["Si", "4e", 0, 0.686, 0.25], ["O", "4e", 0, 0.079, 0.25], ["O", "8f", 0.1, 0.2109, 0.6223], ["O", "8f", 0.1796, 0.4239, 0.9085]], "relaxed_in": "r²SCAN", "starting_structure": "a calculated one from the Alexandria database"}, "values": {"conductivity_W_per_m_K": 1.7, "conductivity_by_axis_W_per_m_K": {"a": 1.6, "b": 1.6, "c": 1.5}, "principal_conductivities_W_per_m_K": [1.3, 1.6, 2.0], "isotopically_pure_conductivity_W_per_m_K": 1.7, "conductivity_in_100_nm_grains_W_per_m_K": 1.5, "conductivity_by_axis_within_one_100_nm_grain_W_per_m_K": {"a": 1.4, "b": 1.6, "c": 1.4}, "frequency_below_which_heat_is_carried_in_100_nm_grains_cm-1": {"50%": 107, "90%": 453}, "percent_of_heat_by_the_lowest_three_branches_in_100_nm_grains": 33, "lattice_thermal_diffusivity_mm2_per_s": 0.57, "isochoric_heat_capacity_MJ_per_m3_K": 2.88, "heat_carriers": {"median_free_path_nm": 2.3, "median_speed_km_per_s": 2.6, "median_lifetime_ps": 0.91, "percent_of_heat_capacity_that_carries_half_the_heat": 2.4}, "frequency_below_which_heat_is_carried_cm-1": {"50%": 96, "90%": 392}, "percent_of_heat_by_frequency_cm-1": {"0 to 100": 51, "100 to 200": 27, "200 to 300": 7, "300 to 400": 5, "400 to 500": 2, "500 to 600": 3, "over 600": 5}, "percent_of_heat_by_branch": {"1": 7, "2": 18, "3": 13, "4": 9, "5": 14, "6": 4, "7 to 48": 34}, "modes_that_carry_the_most_heat": [{"branch": 2, "at": "q = (0, 0, 1/7)", "equivalent_wavevectors": 2, "frequency_cm-1": 28, "speed_km_per_s": 4.7, "lifetime_ps": 24, "percent_of_heat": 7.0}, {"branch": 5, "at": "q = (0, 1/5, 0)", "equivalent_wavevectors": 2, "frequency_cm-1": 57, "speed_km_per_s": 7.7, "lifetime_ps": 2.6, "percent_of_heat": 2.2}, {"branch": 2, "at": "q = (0, 1/5, 1/7)", "equivalent_wavevectors": 4, "frequency_cm-1": 39, "speed_km_per_s": 3.5, "lifetime_ps": 7.3, "percent_of_heat": 2.1}, {"branch": 3, "at": "q = (1/7, 0, −1/7)", "equivalent_wavevectors": 2, "frequency_cm-1": 44, "speed_km_per_s": 4.8, "lifetime_ps": 6.1, "percent_of_heat": 1.9}, {"branch": 3, "at": "q = (0, 0, 1/7)", "equivalent_wavevectors": 2, "frequency_cm-1": 44, "speed_km_per_s": 5.2, "lifetime_ps": 5.4, "percent_of_heat": 1.9}, {"branch": 5, "at": "q = (1/7, 1/5, 0)", "equivalent_wavevectors": 4, "frequency_cm-1": 72, "speed_km_per_s": 6.4, "lifetime_ps": 1.8, "percent_of_heat": 1.7}, {"branch": 2, "at": "q = (0, 1/5, 0)", "equivalent_wavevectors": 2, "frequency_cm-1": 27, "speed_km_per_s": 3.5, "lifetime_ps": 9.6, "percent_of_heat": 1.7}, {"branch": 2, "at": "q = (1/7, 1/5, −1/7)", "equivalent_wavevectors": 4, "frequency_cm-1": 40, "speed_km_per_s": 3.2, "lifetime_ps": 6.8, "percent_of_heat": 1.6}], "heat_capacity_weighted_anharmonic_linewidth_percent_of_frequency": 6.5, "cubic_forces_at_classical_thermal_displacements_percent_of_harmonic": 20, "four_phonon_percent_of_heat_carrying_phonons_scattering": 21, "tunnelling_percent_of_conductivity": 35}, "ground_state": {"method": "r²SCAN", "program": "dft", "energy_above_hull_meV_per_atom": 7, "magnetic_order": "none"}, "notes_on_the_results": {"notes": ["The direction of the lowest principal value lies 29° from c.", "The conductivity would be 30% higher without four-phonon scattering, and unchanged in the relaxation-time approximation.", "Our own correction for the longest sound waves, which phono3py's mesh samples poorly, gives 7% of the conductivity.", "The grains' walls are taken to scatter every phonon. The conductivity in grains includes 0.58 W/(m K) of tunnelling, which was calculated again with the walls' scattering added to the modes' widths. The values by axis within one grain include tunnelling.", "Tunnelling isn't calculated again for the mean values without four-phonon scattering and with one isotope of each element, but is held at 0.58 W/(m K).", "By the fitted force constants, the lowest optical mode at Γ is 51 cm⁻¹, moving the atoms mostly along c, with 94% of its kinetic energy on Sr; and the lowest mode of the waves that double the cell, at q = (1/2, 1/2, 1/2), is 33 cm⁻¹, with 75% of its kinetic energy on Sr and 16% on O. Under 40 cm⁻¹ the fit can be off by tens of cm⁻¹, and can hide a weak instability. A mode can be low because its atoms are heavy, so these shares needn't show which atom is held most loosely.", "At 600 K its phonons are strongly damped. Heat then also shifts their frequencies, which is left out, and can change the value by a third or more.", "A separate calculation of its harmonic spectrum, by frozen waves, found no imaginary mode at its own wavevectors."]}, "run_times": {"this_property": ["Drawing of randomly displaced supercells: 1 s on 4 vCPUs (AMD EPYC).", "r²SCAN single point, 70 runs: from 8 s (48 atoms, 12 k-points) to 18 s (80 atoms, 9 k-points) on 16 vCPUs (AMD EPYC), summing to 14 min.", "r²SCAN single point, 20 runs: from 10 s (48 atoms, 6 k-points) to 20 s (64 atoms, 4 k-points) on 4 vCPUs (AMD EPYC), summing to 5.2 min.", "r²SCAN DFPT permittivity and Born charges with their ground state (16 atoms, 48 k-points, further k-points of its own for the field's response): 18 s on 16 vCPUs (AMD EPYC).", "phono3py and FourPhonon, phonon Boltzmann transport with three-phonon scattering and randomly sampled four-phonon processes, after a fit of force constants to given forces (16 atoms, 490 three-phonon q-points): 7.4 min on 16 vCPUs (AMD EPYC).", "Together these used 6.0 vCPU-hours."]}}